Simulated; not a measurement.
{"formula": "ScCu5Zn7", "space_group": "Imm2", "property": "Bader charges", "method": {"name": "r²SCAN, with Bader's analysis of the density", "program": "our DFT code", "known_error": "In our tests on over 100 crystals, our DFT code's and VASP's mean charges of an element differed by 0.01 e in the median, and by about 0.3 e at most, in perchlorates, where our DFT code's match a calculation with all the electrons."}, "notes": ["Sites are numbered by element in the order of the structure's list, and are given only where an element's atoms differ by 0.05 e or more.", "A Bader charge is not an oxidation state: in a salt it's usually smaller, and in an alloy it also counts how the atoms share the space.", "Our own script averages the atoms' charges, and gives any maximum of the density on a bond between two like atoms of a non-metal or metalloid to those atoms.", "Electrons between the atoms, as in an electride, count as an atom's unless the density has a maximum there."], "structure": {"cell": {"a": 4.892, "b": 8.543, "c": 8.49}, "sites": [["Sc", "2a", 0, 0, 0], ["Cu", "2b", 0, 0.5, 0.2892], ["Cu", "8e", 0.2487, 0.2496, 0.7602], ["Zn", "2a", 0, 0, 0.3493], ["Zn", "2a", 0, 0, 0.6607], ["Zn", "2b", 0, 0.5, 0.7249], ["Zn", "4d", 0, 0.293, 0.5071], ["Zn", "4d", 0, 0.3467, 0.0138]], "relaxed_in": "r²SCAN", "starting_structure": "a calculated one from the Alexandria database"}, "values": {"mean_charges_e": {"Sc": 1.61, "Cu": -0.3, "Zn": -0.01}, "charges_of_unlike_sites_e": {"Zn1": 0.01, "Zn2": 0.05, "Zn3": -0.08, "Zn4": -0.07, "Zn5": 0.03}, "mean_basin_volumes_Å3": {"Sc": 11.8, "Cu": 13.2, "Zn": 14.2}}, "ground_state": {"method": "r²SCAN", "program": "our DFT code", "energy_above_hull_meV_per_atom": 6, "magnetic_order": "none"}, "run_times": {"this_property": ["Our DFT code, r²SCAN single point with Bader charges (13 atoms, 500 k-points): 19 s on 16 vCPUs (AMD EPYC)."]}}